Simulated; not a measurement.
{"formula": "Hf3SnC2", "space_group": "P6_3/mmc", "property": "Bader charges", "method": {"name": "r²SCAN, with Bader's analysis of the density", "program": "our DFT code", "known_error": "In our tests on over 100 crystals, our DFT code's and VASP's mean charges of an element differed by 0.01 e in the median, and by about 0.3 e at most, in perchlorates, where our DFT code's match a calculation with all the electrons."}, "notes": ["Sites are numbered by element in the order of the structure's list, and are given only where an element's atoms differ by 0.05 e or more.", "A Bader charge is not an oxidation state: in a salt it's usually smaller, and in an alloy it also counts how the atoms share the space.", "Our own script averages the atoms' charges, and gives any maximum of the density on a bond between two like atoms of a non-metal or metalloid to those atoms.", "Electrons between the atoms, as in an electride, count as an atom's unless the density has a maximum there.", "The values leave out spin–orbit coupling."], "structure": {"cell": {"a": 3.325, "c": 19.699}, "sites": [["Hf", "2a", 0, 0, 0], ["Hf", "4f", "1/3", "2/3", 0.1282], ["Sn", "2b", 0, 0, 0.25], ["C", "4f", "1/3", "2/3", 0.5697]], "relaxed_in": "r²SCAN", "starting_structure": "a calculated one from the Open Quantum Materials Database"}, "values": {"mean_charges_e": {"Hf": 1.79, "Sn": -0.98, "C": -2.19}, "charges_of_unlike_sites_e": {"Hf1": 1.97, "Hf2": 1.7}, "mean_basin_volumes_Å3": {"Hf": 12.8, "Sn": 27.6, "C": 14.1}}, "ground_state": {"method": "r²SCAN", "program": "our DFT code", "energy_above_hull_meV_per_atom": 0, "magnetic_order": "none"}, "run_times": {"this_property": ["Our DFT code, r²SCAN single point with Bader charges (12 atoms, 675 k-points): 38 s on 4 vCPUs (AMD EPYC)."]}}